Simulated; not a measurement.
{"material": "amorphous SiO₂/largely crystalline HfO₂ with an oxide layer of 75% La and 25% Hg", "family": "dipole layers between amorphous silica and largely crystalline hafnia", "design": {"dopant": "La", "codopant": "Hg", "share": 25}, "added_cations_1e14_per_cm2": {"Hg": 1.81, "La": 5.44}, "method": "Learned potentials made this structure. NEP89 quenched the two films, and PET-MAD relaxed them, and then, with every mass set to 25 u, melted the middle of the stack at 5000 K, held it at 3200 K for 4.5 ps, cooled it to 1400 K in 9 ps and then to 100 K, and relaxed it. r²SCAN at 500 eV (PAW, Γ point, dipole correction) then relaxed it for up to 12 steps, towards 0.12 eV/Å. Atoms tagged 0 stayed where the potentials put them, and those tagged 2 moved as one body. The undoped stacks' and crystalline oxides' values were calculated beforehand in the DFT code, with the same PAW files. A threshold shift is the vacuum step of a blank, which is the same stack with a layer of HfO₂, less this stack's.", "check_against_measurements": "This method missed its check: for six elements, differences between mean shifts were 0.32 V off, where 0.25 was allowed and predicting no change gives 0.44. That supports a large change's direction, and not its size. The other quantities are unchecked. No measured shift was compared for Hg.", "limits": "There is no silicon channel, gate metal or fixed charge, and the layer was put at the interface by hand. The potentials have no explicit long-range electrostatics. PET-MAD's energies favour large dipoles more than r²SCAN's do, so it probably exaggerates differences between layers. The slab's free faces can set its gap. The melt's height is fixed by an assumed volume for each oxide, which the added thickness mostly repeats.", "note": "This is one small glass. Its step scatters from glass to glass by 0.6 to 1.2 V, depending on the layer, so only the mean of many is a prediction. A state's shares are as the DFT code divides it among the atoms, and another division would give other shares.", "zero_of_the_shifts": "The blank only adds HfO₂ to HfO₂, which should shift nothing, yet its vacuum step lies 0.26 ± 0.05 V from that of the stack with no layer, for an unknown cause. So the zero of these shifts is unsure by about that much, and those from the blank were mostly more negative than the measured ones.", "threshold_shift_of_all_cells_V": {"mean": -0.756, "standard_error": 0.068, "cells": 102, "mean_from_the_stack_with_no_layer": -0.483}, "r2SCAN": {"vacuum_step_hafnia_less_silica_eV": -0.591, "slab_gap_eV": 3.585, "highest_filled_state_shares": {"O": 0.95, "Si": 0.0, "Hf": 0.04, "Hg": 0.0, "La": 0.01}, "lowest_empty_state_shares": {"O": 0.36, "Si": 0.02, "Hf": 0.04, "Hg": 0.5, "La": 0.08}, "threshold_shift_V": 0.137, "largest_force_left_eV_per_angstrom": 0.12, "dopants": {"Hg": {"effective_coordination_number": 1.77, "oxygen_bond_angstrom": 2.203, "share_of_its_oxygens_on_Si": 0.75, "share_of_its_oxygens_on_Hf": 0.5}, "La": {"effective_coordination_number": 5.38, "oxygen_bond_angstrom": 2.417, "share_of_its_oxygens_on_Si": 0.37, "share_of_its_oxygens_on_Hf": 0.74}}, "Si_O_Si_bridges": 40, "oxygens_on_one_Si": 16, "O_O_bonds": 1}, "structure_from_the_learned_potentials": {"cell_angstrom": [10.5, 10.5, 30.0], "elements": "O O Si Si Si O O O Si O O Si O O Si O Si O Si Si O O O O O Si O Si O O O O Si O Si Si O O Si O O O O Si O O O O O O Si O O Si O O O O O O Si O Si O Si Si O O O Si Si O O O O O O O Hf O O Hf O Hf O Hf Hf O Hf O Hf Hf O O Hf O O O Hf O O O O O O Hf O O Hf O O Hf O O Hf O Hf O Hf O Hf Hf Hf O Hf O Hf O O O Hf O O O O O O O O O Hf O O Hf O Hg O O O O La Hg La La O La O La O O La O O", "tags": "1110001110011001101110100001111000000010001001111010111100111110101110002211112111212211122112112221222112211121111121111221221112121211221111121111111111111111111", "positions_angstrom": [[5.524, 8.725, 10.738], [9.247, 0.695, 11.009], [0.845, 6.42, 11.371], [5.177, 0.056, 7.127], [10.236, 8.836, 7.513], [8.065, 0.122, 8.826], [5.03, 2.587, 12.925], [1.146, 1.198, 10.804], [8.013, 7.695, 17.775], [1.141, 4.42, 7.906], [4.697, 5.555, 5.946], [2.114, 4.346, 13.31], [6.496, 8.123, 18.124], [2.021, 5.082, 5.542], [1.091, 3.98, 6.34], [10.326, 4.196, 16.683], [0.814, 8.562, 13.629], [6.965, 6.523, 7.09], [9.044, 10.001, 9.967], [4.814, 4.78, 9.742], [1.219, 6.377, 9.779], [5.476, 10.496, 8.69], [8.018, 6.762, 9.458], [4.266, 1.364, 6.728], [8.49, 2.088, 7.097], [3.159, 6.142, 6.072], [2.283, 10.496, 5.756], [4.989, 10.144, 10.197], [1.672, 5.169, 11.988], [3.471, 2.167, 10.538], [5.034, 6.207, 10.452], [9.384, 10.019, 6.717], [2.674, 8.983, 6.27], [4.204, 9.258, 6.848], [2.622, 1.268, 6.74], [8.585, 3.684, 6.753], [8.774, 4.814, 7.934], [2.877, 6.382, 7.659], [2.489, 1.022, 9.944], [6.706, 0.15, 6.521], [2.934, 7.616, 5.388], [1.292, 8.655, 7.102], [1.774, 2.882, 15.879], [8.154, 0.487, 7.248], [1.854, 2.555, 6.162], [8.527, 8.815, 10.952], [3.213, 4.635, 9.514], [9.751, 8.807, 13.959], [5.503, 3.615, 10.621], [9.471, 7.399, 7.32], [4.888, 2.298, 11.362], [7.084, 4.106, 6.163], [7.123, 6.919, 11.89], [10.347, 1.689, 11.689], [5.606, 0.85, 11.102], [4.821, 7.335, 12.958], [10.009, 3.853, 5.907], [5.543, 4.683, 8.31], [1.178, 7.74, 12.222], [9.683, 6.352, 11.475], [8.408, 7.212, 10.931], [9.014, 1.801, 16.854], [1.232, 4.444, 15.959], [2.164, 1.002, 8.3], [5.494, 7.301, 11.542], [2.068, 5.464, 8.723], [10.33, 1.408, 13.314], [3.346, 10.149, 10.211], [5.583, 7.796, 15.527], [8.352, 6.4, 7.952], [6.032, 5.204, 6.836], [10.206, 9.215, 9.093], [9.383, 3.29, 22.967], [1.877, 10.151, 22.348], [4.675, 1.564, 20.981], [2.083, 10.074, 19.131], [2.077, 1.613, 20.832], [3.669, 1.083, 14.971], [3.32, 8.551, 22.797], [4.507, 3.938, 16.771], [7.477, 2.459, 19.184], [8.45, 4.424, 19.168], [9.962, 8.635, 24.612], [5.711, 3.554, 21.408], [1.908, 1.556, 24.273], [3.089, 1.515, 22.61], [3.526, 0.978, 19.376], [4.918, 5.518, 21.769], [0.533, 10.472, 20.639], [4.137, 3.333, 22.763], [8.694, 1.372, 22.762], [3.269, 8.275, 18.931], [1.46, 7.29, 18.724], [6.818, 4.707, 23.508], [5.937, 0.003, 21.643], [9.931, 3.239, 11.489], [9.774, 6.985, 22.726], [7.22, 7.698, 24.538], [5.945, 6.571, 23.587], [2.267, 5.375, 16.772], [9.888, 10.126, 22.472], [1.513, 3.507, 22.474], [1.989, 8.603, 24.427], [6.848, 1.99, 22.117], [4.428, 1.428, 17.745], [0.634, 6.877, 24.187], [1.731, 6.767, 22.488], [4.626, 9.732, 19.796], [6.085, 2.719, 17.612], [10.323, 0.647, 18.794], [1.9, 4.982, 24.496], [3.453, 4.628, 18.408], [7.427, 4.624, 20.876], [1.001, 4.9, 14.401], [0.363, 2.168, 17.396], [8.889, 9.098, 17.87], [8.728, 5.195, 22.728], [6.82, 0.695, 17.344], [0.947, 3.395, 20.457], [7.333, 4.416, 17.497], [0.856, 6.873, 20.589], [3.031, 5.128, 22.788], [0.52, 3.339, 24.168], [2.293, 4.974, 20.425], [8.39, 8.494, 23.133], [9.904, 1.374, 24.455], [4.419, 2.902, 14.805], [10.08, 3.321, 19.006], [0.793, 0.512, 16.109], [7.387, 10.288, 23.131], [8.244, 0.552, 18.697], [9.924, 5.165, 24.508], [4.21, 6.466, 18.772], [5.404, 8.343, 22.35], [7.484, 6.937, 22.113], [10.108, 5.138, 20.854], [3.95, 6.718, 23.848], [4.316, 10.475, 23.035], [2.114, 2.918, 18.69], [1.732, 9.899, 13.514], [1.702, 1.139, 14.406], [2.848, 7.994, 20.914], [5.013, 3.714, 19.416], [0.696, 10.224, 24.061], [1.432, 7.773, 14.925], [8.254, 4.82, 15.558], [8.372, 6.547, 18.94], [9.973, 1.683, 21.164], [6.935, 10.036, 14.658], [3.185, 8.712, 16.965], [3.642, 6.899, 15.089], [9.056, 4.156, 13.153], [8.246, 1.214, 14.841], [5.184, 9.945, 16.319], [10.433, 8.584, 20.498], [6.142, 7.025, 20.166], [6.263, 2.527, 15.486], [7.464, 7.923, 14.273], [7.449, 10.191, 20.342], [3.547, 4.702, 14.018], [0.633, 8.801, 16.958], [8.45, 7.102, 16.314], [2.171, 2.752, 13.19]]}, "structure_after_r2SCAN": {"cell_angstrom": [10.5, 10.5, 30.0], "elements": "O O Si Si Si O O O Si O O Si O O Si O Si O Si Si O O O O O Si O Si O O O O Si O Si Si O O Si O O O O Si O O O O O O Si O O Si O O O O O O Si O Si O Si Si O O O Si Si O O O O O O O Hf O O Hf O Hf O Hf Hf O Hf O Hf Hf O O Hf O O O Hf O O O O O O Hf O O Hf O O Hf O O Hf O Hf O Hf O Hf Hf Hf O Hf O Hf O O O Hf O O O O O O O O O Hf O O Hf O Hg O O O O La Hg La La O La O La O O La O O", "tags": "1110001110011001101110100001111000000010001001111010111100111110101110002211112111212211122112112221222112211121111121111221221112121211221111121111111111111111111", "positions_angstrom": [[5.476, 8.662, 10.756], [9.226, 0.656, 11.006], [0.811, 6.391, 11.278], [5.177, 0.056, 7.127], [10.236, 8.836, 7.513], [8.065, 0.122, 8.826], [5.084, 2.621, 12.825], [1.144, 1.168, 10.759], [8.045, 7.459, 17.426], [1.141, 4.42, 7.906], [4.697, 5.555, 5.946], [2.052, 4.339, 13.185], [6.365, 7.773, 17.226], [2.021, 5.082, 5.542], [1.091, 3.98, 6.34], [10.211, 4.108, 16.577], [0.911, 8.51, 13.514], [6.965, 6.523, 7.09], [9.032, 9.979, 9.95], [4.815, 4.766, 9.745], [1.176, 6.406, 9.7], [5.476, 10.496, 8.69], [7.953, 6.764, 9.437], [4.266, 1.364, 6.728], [8.49, 2.088, 7.097], [3.159, 6.142, 6.072], [2.283, 10.496, 5.756], [4.973, 10.091, 10.184], [1.592, 5.099, 11.846], [3.484, 2.13, 10.499], [4.98, 6.122, 10.625], [9.384, 10.019, 6.717], [2.674, 8.983, 6.27], [4.204, 9.258, 6.848], [2.622, 1.268, 6.74], [8.585, 3.684, 6.753], [8.774, 4.814, 7.934], [2.877, 6.382, 7.659], [2.497, 0.986, 9.918], [6.706, 0.15, 6.521], [2.934, 7.616, 5.388], [1.292, 8.655, 7.102], [1.64, 2.803, 15.678], [8.154, 0.487, 7.248], [1.854, 2.555, 6.162], [8.498, 8.797, 10.94], [3.21, 4.645, 9.526], [9.841, 8.749, 13.855], [5.542, 3.548, 10.516], [9.471, 7.399, 7.32], [4.914, 2.262, 11.28], [7.084, 4.106, 6.163], [7.132, 6.874, 11.873], [10.329, 1.71, 11.557], [5.6, 0.786, 11.103], [4.983, 7.384, 13.137], [10.009, 3.853, 5.907], [5.543, 4.683, 8.31], [1.214, 7.682, 12.12], [9.656, 6.348, 11.427], [8.382, 7.199, 10.886], [8.944, 1.604, 16.552], [1.088, 4.357, 15.805], [2.164, 1.002, 8.3], [5.493, 7.277, 11.628], [2.068, 5.464, 8.723], [10.306, 1.48, 13.194], [3.335, 10.106, 10.194], [5.928, 7.494, 15.857], [8.352, 6.4, 7.952], [6.032, 5.204, 6.836], [10.206, 9.215, 9.093], [9.355, 3.074, 22.697], [1.849, 9.934, 22.078], [4.657, 1.351, 20.708], [2.046, 9.85, 18.867], [2.046, 1.395, 20.548], [3.593, 1.034, 14.724], [3.292, 8.335, 22.526], [4.439, 3.849, 16.539], [7.399, 2.32, 18.952], [8.409, 4.225, 18.898], [9.934, 8.418, 24.341], [5.697, 3.316, 21.161], [1.88, 1.34, 24.003], [3.061, 1.298, 22.34], [3.497, 0.744, 19.131], [4.901, 5.319, 21.49], [0.494, 10.26, 20.391], [4.109, 3.116, 22.492], [8.666, 1.155, 22.492], [3.247, 8.1, 18.673], [1.449, 7.118, 18.444], [6.79, 4.491, 23.237], [5.915, -0.204, 21.415], [9.907, 3.23, 11.264], [9.746, 6.768, 22.456], [7.192, 7.481, 24.268], [5.917, 6.355, 23.316], [2.182, 5.238, 16.595], [9.86, 9.91, 22.201], [1.484, 3.29, 22.203], [1.961, 8.386, 24.156], [6.819, 1.772, 21.859], [4.29, 1.304, 17.48], [0.606, 6.661, 23.916], [1.703, 6.55, 22.218], [4.621, 9.513, 19.48], [5.983, 2.573, 17.417], [10.273, 0.371, 18.49], [1.872, 4.765, 24.226], [3.358, 4.447, 18.223], [7.371, 4.441, 20.585], [0.896, 4.841, 14.254], [0.29, 2.003, 17.168], [8.682, 8.926, 17.67], [8.699, 4.978, 22.458], [6.679, 0.524, 17.218], [0.879, 3.177, 20.2], [7.26, 4.239, 17.226], [0.851, 6.656, 20.318], [3.003, 4.911, 22.517], [0.492, 3.123, 23.897], [2.254, 4.79, 20.15], [8.362, 8.278, 22.863], [9.876, 1.158, 24.185], [4.287, 2.88, 14.62], [9.956, 3.008, 18.802], [0.836, 0.383, 15.922], [7.359, 10.071, 22.861], [8.173, 0.421, 18.475], [9.896, 4.949, 24.238], [4.195, 6.294, 18.428], [5.376, 8.126, 22.079], [7.45, 6.723, 21.839], [10.053, 4.953, 20.502], [3.922, 6.501, 23.578], [4.287, 10.259, 22.764], [1.999, 2.76, 18.441], [1.736, 9.877, 13.29], [1.626, 1.09, 14.21], [2.886, 7.747, 20.64], [4.94, 3.536, 19.169], [0.668, 10.008, 23.791], [1.545, 7.735, 14.8], [8.138, 4.602, 15.295], [8.125, 6.422, 18.674], [9.937, 1.462, 20.88], [6.945, 9.867, 14.442], [3.325, 8.604, 16.718], [3.649, 6.736, 15.195], [8.927, 4.128, 12.875], [8.122, 1.203, 14.512], [5.058, 10.077, 15.914], [10.421, 8.365, 20.204], [6.014, 6.758, 20.002], [6.084, 2.249, 15.329], [7.721, 7.845, 14.112], [7.404, 10.002, 20.074], [3.479, 4.754, 13.866], [0.544, 8.773, 16.874], [8.705, 6.911, 16.07], [2.232, 2.75, 13.089]]}, "run_times": ["melt and quench of 2 cells with the learned potential PET-MAD, 64 runs (163 atoms): 2,840 to 6,545 s each on 4 vCPUs (AMD EPYC, Intel Xeon).", "r²SCAN relaxation, 112 runs (163 atoms): 130 to 1,193 s each on 16 vCPUs (AMD EPYC, Intel Xeon).", "HSE06 single point, 4 runs (163 atoms): 837 to 1,008 s each on 16 vCPUs (Intel Xeon)."]}